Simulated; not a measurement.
{"formula": "La2NiMnO6", "space_group": "P2_1/c", "property": "electronic permittivity and Born charges", "method": {"name": "HSE06 perturbation theory, with the ions held, on the structure from r²SCAN+U (U = 2.4 eV on Ni and 1.7 eV on Mn), in its magnetic order", "program": "dft", "known_error": "In our tests of HSE06 on 15 magnetic insulators, beside four in which it gave no value or didn't finish, the electronic permittivity was typically 6% from the measured one, and no crystal's mean error was much over 10%, except in two compounds of Eu, whose values were 20 and 51% too high."}, "notes": ["The indices and the reflectance, at normal incidence, hold well below the gap and above the vibrations, and the polarisability is by Clausius and Mossotti's relation. A single permittivity is a mean over directions, and the single index and the reflectance follow from the mean electronic permittivity. The principal indices are listed lowest first, and the birefringence is their spread.", "Tensors have x along a and y in the plane of a and b, and a Born tensor is that of the atom at its site's listed position, with a row for each direction of the field. An element's sites are numbered in the structure's order.", "The structure's stability wasn't tested in HSE06.", "The remaining notes are on the crystal's structure and ground state.", "In our tests on oxides, the gap in r²SCAN with a U missed measured ones by 0.5 eV on average, and was about as often too wide as too narrow.", "r²SCAN+U can choose the wrong magnetic order, or give one to a crystal that really has none."], "caution": "Some of these results are doubtful; see the notes after them.", "structure": {"cell": {"a": 5.51, "b": 5.472, "c": 9.492, "beta": 125.33}, "sites": [["La", "4e", 0.2546, 0.0223, 0.7498], ["Ni", "2a", 0, 0, 0], ["Mn", "2d", 0.5, 0, 0.5], ["O", "4e", 0.1911, 0.0081, 0.2585], ["O", "4e", 0.2708, 0.7181, 0.036], ["O", "4e", 0.3199, 0.2324, 0.0362]], "relaxed_in": "r²SCAN+U (U = 2.4 eV on Ni and 1.7 eV on Mn)", "starting_structure": "a calculated one from the Materials Project"}, "values": {"electronic_permittivity": 5.73, "refractive_index": 2.39, "principal_refractive_indices": [2.379, 2.388, 2.411], "birefringence": 0.032, "reflectance_below_the_gap": 0.169, "electronic_polarisability_Å3_per_formula_unit": 17.1, "electronic_permittivity_tensor": [[5.81, 0, -0.03], [0, 5.7, 0], [-0.03, 0, 5.67]], "born_charges_e": [{"site": "La", "mean": 4.3, "tensor": [[4.49, -0.22, -0.2], [-0.17, 4.24, 0], [0.17, 0.13, 4.17]]}, {"site": "Ni", "mean": 2.45, "tensor": [[2.49, -0.08, 0.14], [0.04, 2.42, 0.02], [-0.09, 0.02, 2.45]]}, {"site": "Mn", "mean": 4.19, "tensor": [[4.24, -0.1, -0.18], [-0.01, 4.11, -0.08], [0.03, -0.02, 4.22]]}, {"site": "O1", "mean": -2.55, "tensor": [[-2.3, -0.1, -0.29], [-0.11, -1.94, 0.07], [-0.51, 0.11, -3.39]]}, {"site": "O2", "mean": -2.54, "tensor": [[-2.97, 0.59, 0.24], [0.69, -2.59, -0.22], [0.19, -0.05, -2.05]]}, {"site": "O3", "mean": -2.54, "tensor": [[-2.58, -0.71, 0.28], [-0.62, -2.98, 0.37], [0.18, 0.23, -2.06]]}]}, "ground_state": {"method": "r²SCAN+U", "program": "dft", "energy_above_hull_meV_per_atom": 0, "magnetic_order": "ferromagnetic"}, "notes_on_the_results": {"notes": ["The field's k-mesh was a little too coarse. So HSE06's response is corrected by half of the change that PBEsol+U shows from that mesh to a converged one, since HSE06's electronic permittivity changed by about that share in our tests. Uncorrected, the mean electronic permittivity is 5.66."]}, "run_times": {"this_property": ["HSE06 single point (20 atoms, 24 k-points, spin-polarised): 42 s on 16 vCPUs (AMD EPYC).", "HSE06 DFPT permittivity and Born charges with their ground state (20 atoms, 24 k-points, spin-polarised): 31 min on 32 vCPUs (AMD EPYC).", "PBEsol+U single point (20 atoms, 36 k-points, spin-polarised): 21 s on 4 vCPUs (AMD EPYC).", "PBEsol+U single point (20 atoms, 160 k-points, spin-polarised): 19 s on 16 vCPUs (AMD EPYC).", "PBEsol+U single point with band energies, 2 runs (20 atoms, 160 k-points, spin-polarised): 28 s (bands at 47 k-points) and 31 s (bands at 91 k-points) on 16 vCPUs (AMD EPYC).", "PBEsol+U DFPT permittivity and Born charges with their ground state, 2 runs (20 atoms, spin-polarised): 2.0 min (24 k-points) and 7.2 min (72 k-points, 384-point k-mesh for the field's response in a reduced basis) on 16 vCPUs (AMD EPYC).", "Together these used 20 vCPU-hours."]}}